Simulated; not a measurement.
{"formula": "C14H12N2O6", "space_group": "P2_1/c", "property": "refractive index and optical absorption", "method": {"name": "r²SCAN+rVV10 by independent particles, moved to HSE06's gap, without excitons, local fields, phonons or spin–orbit coupling", "program": "dft", "known_error": "In our tests on three crystals of molecules or rare-gas atoms the refractive index was 6 to 9% too high, partly because their relaxed cells are denser than the measured ones."}, "notes": ["Local fields, which are strong in a molecule or a molecular ion, would lower the index most along its bonds, and can halve the birefringence, though they hardly changed a carbonate's.", "The onsets rest on HSE06's gap, which is too narrow in such crystals, and leave out excitons, which lower a real edge and so take back much of that error, or reverse it. In our two tests, that gap lay 0.3 and 0.4 eV above the measured edge of absorption.", "Coordinates of k are in the reciprocal axes of the conventional cell.", "The remaining notes are on the crystal's structure and ground state.", "In a crystal of molecules, the gap in r²SCAN+rVV10 was typically 35 to 45% narrower than by G₀W₀ in our tests."], "values": {"refractive_index_at_long_wavelengths": 1.85, "electronic_permittivity": 3.42, "refractive_index_at_589_nm": 1.94, "refractive_index_at_589_nm_by_polarisation": {"along b": 1.69, "at 9° from c": 1.78, "nearly perpendicular to the bc plane": 2.3}, "birefringence_at_long_wavelengths": 0.462, "birefringence_at_589_nm": 0.616, "abbe_number": 10, "onset_of_direct_absorption_at_1_per_μm_eV": 3.54, "onset_above_band_gap_eV": 0.04, "onset_of_direct_absorption_at_10_per_μm_eV": 3.55, "direct_absorption_at_589_nm_per_μm": 0, "efficiency_of_an_ideal_solar_cell_0.5_μm_thick_by_direct_absorption_percent": 1.1}, "structure": {"cell": {"a": 9.017, "b": 7.024, "c": 12.988, "beta": 129.49}, "sites": [["C", "4e", 0.001, 0.0357, 0.1984], ["C", "4e", 0.029, 0.2086, 0.9469], ["C", "4e", 0.1129, 0.0865, 0.9111], ["C", "4e", 0.167, 0.7044, 0.6245], ["C", "4e", 0.1981, 0.0364, 0.2719], ["C", "4e", 0.2791, 0.5817, 0.7336], ["C", "4e", 0.3951, 0.527, 0.4534], ["H", "4e", 0.0625, 0.6299, 0.2734], ["H", "4e", 0.1216, 0.1982, 0.5319], ["H", "4e", 0.2346, 0.7047, 0.0975], ["H", "4e", 0.2894, 0.1273, 0.3582], ["H", "4e", 0.3344, 0.5041, 0.3499], ["H", "4e", 0.3766, 0.676, 0.4681], ["O", "4e", 0.3054, 0.0957, 0.9873], ["O", "4e", 0.4162, 0.5079, 0.0832], ["O", "4e", 0.4488, 0.1494, 0.74], ["N", "4e", 0.4842, 0.5741, 0.8082]], "relaxed_in": "r²SCAN+rVV10", "starting_structure": "a measured one from the Crystallography Open Database"}, "ground_state": {"method": "r²SCAN+rVV10", "program": "dft", "energy_above_hull_meV_per_atom": 428, "magnetic_order": "none"}, "notes_on_the_results": {"notes": ["Every transition is moved up by 0.84 eV, which makes the least direct gap 3.54 eV, as in HSE06. The band gap in HSE06 is 3.50 eV, and without phonons nothing is absorbed between the two.", "The transition across r²SCAN+rVV10's least direct gap, at a point near k = (0, 0, 0.33), is weak: its Kane energy 2|p|²/m is 0.64 eV, as a mean over polarisations. That is summed over the 2 transitions within about 0.03 eV of the lowest. The first transition at that point whose mean Kane energy is 1 eV or more lies 0.20 eV higher. But absorption is strong just above that gap, so the transition across the least direct gap doesn't describe the edge.", "Some polarisation reaches 1 per μm at 3.54 eV, and at 3.66 eV all of them do, a spread of 0.13 eV. The first polarisation lies at 19° from a and the last along b, 90° apart.", "Up to 11 eV, the mean ε₂, smoothed by 0.1 eV, has 5 peaks, of which the lowest in energy and the most prominent are 8.0 at 3.8 eV, 4.8 at 5.5 eV, 4.3 at 6.4 eV and 2.2 at 7.1 eV.", "The remaining notes are on the crystal's structure and ground state.", "Its volume ends 8% smaller than in the measured structure from which it began. The calculation leaves out thermal and zero-point expansion."]}, "run_times": {"this_property": ["HSE06 single point with band energies (68 atoms, 18 k-points, bands at 8 k-points): 75 s on 32 vCPUs (Intel Xeon).", "r²SCAN+rVV10 single point with independent-particle optics (68 atoms, 32 k-points, 16-point k-mesh for the optics, 272 bands, k·p interpolation between the k-points): 26 s on 16 vCPUs (AMD EPYC).", "r²SCAN+rVV10 single point with independent-particle optics (68 atoms, 32 k-points, 1 k-point for the optics, 94 empty bands): 46 s on 16 vCPUs (Intel Xeon).", "Together these used 59 vCPU-minutes."]}}